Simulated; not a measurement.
{"formula": "NdSF", "space_group": "P4/nmm", "property": "point defect", "of": {"defect": "interstitial H"}, "method": {"name": "DD-RSH-CAM supercell at one k-point, with the atoms held where r²SCAN left them after a search in PBEsol, and corrected for its size", "program": "VASP 6.6.1, with our DFT code for the band gap and the permittivities, and pydefect 0.10.1 for the correction", "known_error": "Hydrogen's levels were 0.13 eV from measured ones on average in eight semiconductors."}, "notes": ["Charges from +1 to −1 were calculated, in a supercell of 48 atoms whose images lie 10.5 Å apart. There, at one mean-value k-point, away from Γ, VASP relaxed eleven defect structures with PBEsol, and then, with r²SCAN, the best at each charge that the defect held. A relaxation stops, often at its first step in the second functional, once it is predicted to gain under 4 meV more in the first or 8 meV in the second, and that gain is counted. One that runs out of steps may have up to 50 meV left. The size correction (after Kumagai and Oba) uses a static permittivity of 13.6 to 15.6 by axis.", "Only its likeliest places were calculated, so a lower one may have been missed. Only the nearest neighbours are listed, so longer bonds may be left out.", "The remaining notes are on the crystal's structure and ground state.", "Nd is calculated as trivalent, with its 4f electrons held in the core, so their moment and levels are left out. Its PAW file is pslibrary's, regenerated with an added f projector that was set by agreement with VASP.", "The gap in r²SCAN is typically 20 to 30% too narrow, by our tests."], "caution": "Some of these results are doubtful; see the notes after them.", "values": {"host_band_gap_eV": 2.64, "stable_charges": [1, -1], "further_charges_may_be_stable": true, "transition_levels": [{"charges": "+1/-1", "above_valence_band_eV": 2.6, "below_conduction_band_eV": 0.04}]}, "structure": {"origin_choice": 2, "cell": {"a": 3.946, "c": 6.935}, "sites": [["Nd", "2c", 0.25, 0.25, 0.2281], ["S", "2c", 0.25, 0.25, 0.6487], ["F", "2a", 0.75, 0.25, 0]], "relaxed_in": "r²SCAN", "starting_structure": "a measured one from the Crystallography Open Database"}, "ground_state": {"method": "r²SCAN", "program": "our DFT code", "energy_above_hull_meV_per_atom": 0, "magnetic_order_without_4f_moments": "none"}, "notes_on_the_results": {"notes": ["VASP then ran DD-RSH-CAM on four of the defect's structures and on the perfect cell, with the atoms held. Those are the states that were stable in r²SCAN or might become so, and the hybrid hasn't tested any other charge. The valence-band top is the perfect cell's highest level, moved by r²SCAN's step from its k-point to the true top, and the gap of 2.6 eV is DD-RSH-CAM's by our DFT code. The 4f electrons of Nd are held in the core, so any band edge, level or trapping that they would bring is left out. DD-RSH-CAM's share of exact exchange falls from 100% at short range to 19% at long range, which is the inverse of the crystal's electronic permittivity, and is half way between at 0.4 Å.", "As the Fermi level rises through the gap, the defect's charge goes from +1 to −1. (+1/−1) lies 2.60 eV above the valence-band top and 0.04 eV below the conduction-band bottom. It takes more than one electron at once, but there the charge 0 lies 0.01 eV higher by a hydrogen-like estimate, so near that a negative U isn't shown.", "Counting from the valence-band top, the study from r²SCAN's energies, in HSE06's gap of 2.2 eV, has (+1/0) shallow, about 0.024 eV from the conduction-band bottom by a hydrogen-like model.", "At a charge of +1, it has 1 S at 1.46 Å. At a charge of −1, it has 2 Nd at 2.05 Å and 2 S at 2.24 Å.", "A charge of 0 came out stable in r²SCAN, and here its energy is only an estimate, so the level that skips it may be false.", "The level (+1/−1) lies so near the conduction-band bottom that the charge −1 may not be stable. In our tests on seven alkali halides, DD-RSH-CAM's gap was within 0.45 eV of the measured one in five, and 0.8 and 1.3 eV too wide in the two fluorides. So this gap may be too wide, and levels may lie nearer one edge or both than is given."]}, "run_times": {"this_property": ["Our DFT code, r²SCAN DFPT permittivity and Born charges with their ground state (6 atoms, 128 k-points, 128-point k-mesh for the field's response in a reduced basis, 1,008-point k-mesh for the sum of the electric susceptibility): 97 s on 4 vCPUs (AMD EPYC).", "Our DFT code, RPA@r²SCAN dielectric matrix at one q-point with its ground state (6 atoms, 4 k-points, 969 empty bands, 150 eV screening cutoff): 4 s on 16 vCPUs (AMD EPYC).", "Our DFT code, DD-RSH-CAM single point (6 atoms, 108 k-points): 30 s on 16 vCPUs (Intel Xeon).", "Our DFT code, DD-RSH-CAM's screened stand-in single point with band energies (6 atoms, 108 k-points, bands at 2 k-points): 18 s on 16 vCPUs (AMD EPYC).", "Our DFT code, r²SCAN single point (6 atoms, 96 k-points): 5 s on 4 vCPUs (Intel Xeon).", "Our DFT code, HSE06 single point with band energies (6 atoms, 108 k-points, bands at 2 k-points): 45 s on 16 vCPUs (Intel Xeon).", "Our DFT code, r²SCAN single point with band energies (6 atoms, 216 k-points, bands at 4 k-points): 6 s on 4 vCPUs (Intel Xeon).", "Our DFT code, r²SCAN DFPT Γ-point phonons, permittivity and Born charges with their ground state (6 atoms, 128 k-points, 128-point k-mesh for the field's response in a reduced basis, 1,008-point k-mesh for the sum of the electric susceptibility): 4.0 min on 4 vCPUs (Intel Xeon).", "pydefect, finite-size charge corrections, 13 runs: 1 to 3 s each on 4 vCPUs (AMD EPYC), summing to 30 s.", "Its runs, timed or not, include those on the perfect crystal, and the semilocal search for the defect's structures."]}}